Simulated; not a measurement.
{"formula": "SrCu2Si2", "space_group": "I4/mmm", "property": "Bader charges", "method": {"name": "r²SCAN, with Bader's analysis of the density", "program": "our DFT code", "known_error": "In our tests on over 100 crystals, our DFT code's and VASP's mean charges of an element differed by 0.01 e in the median, and by about 0.3 e at most, in perchlorates, where our DFT code's match a calculation with all the electrons."}, "notes": ["A Bader charge is not an oxidation state: in a salt it's usually smaller, and in an alloy it also counts how the atoms share the space.", "Our own script averages the atoms' charges, and gives any maximum of the density on a bond between two like atoms of a non-metal or metalloid to those atoms.", "Electrons between the atoms, as in an electride, count as an atom's unless the density has a maximum there."], "values": {"mean_charges_e": {"Sr": 1.35, "Cu": -0.24, "Si": -0.43}, "mean_basin_volumes_Å3": {"Sr": 17.0, "Cu": 15.2, "Si": 19.4}}, "structure": {"cell": {"a": 4.178, "c": 9.885}, "sites": [["Sr", "2a", 0, 0, 0], ["Cu", "4d", 0, 0.5, 0.25], ["Si", "4e", 0, 0, 0.3755]], "relaxed_in": "r²SCAN", "starting_structure": "a measured one from the Crystallography Open Database"}, "ground_state": {"method": "r²SCAN", "program": "our DFT code", "energy_above_hull_meV_per_atom": 16, "magnetic_order": "none"}, "run_times": {"this_property": ["Our DFT code, r²SCAN single point with Bader charges (5 atoms, 1,125 k-points): 7 s on 4 vCPUs (AMD EPYC)."]}}